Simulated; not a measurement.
{"formula": "MnTe", "space_group": "P6_3/mmc", "property": "lattice thermal conductivity", "of": {"temperature_K": 300}, "method": {"name": "the phonons' Boltzmann equation with three-phonon, four-phonon and isotope scattering but none by spins, and wave-like tunnelling between branches, on forces from r²SCAN+rVV10", "program": "The DFT code, phono3py 4.13 and FourPhonon 1.3, with our own scripts for the force constants", "known_error": "In our test of r²SCAN near 300 K on 7 crystals with such strongly damped phonons, it was typically a factor of 1.4 from the measured value, and mostly too low. None of those was a metal or a magnet, or held hydrogen."}, "notes": ["The conductivity is a mean over directions, for the perfect lattice as it is at 0 K, whether or not that survives to this temperature.", "The force constants were fitted to the forces in 84 randomly displaced supercells, with Born charges found by perturbation theory with PBEsol+U, on the crystal as relaxed in that, with a U of 3.9 eV on Mn.", "The forces are those of the antiferromagnetic state that was calculated, at 0 K. Heat that the spins carry is left out, and so is their scattering of phonons. That scattering would lower the lattice's part, above all where the spins are disordered. In our test at 300 K, MnF₂, MnO and MnTe, and NiO and Fe₂O₃ with a U, came out at 0.7 to 1.4 times their measured conductivities, but Cr₂O₃ at 3.4 times.", "The strongest bonds set the cubic forces' share, which says little of a loosely held atom.", "The carriers' medians are weighted by the heat that each mode carries, and that of the free path needn't be the product of the other two. These medians follow whichever modes still carry the heat, so more scattering can raise them.", "Branches are counted from the lowest at each wavevector.", "The phonons' mesh has 3,971 wavevectors, and a listed mode's share of the heat is that of all its equivalent wavevectors together. The modes nearest Γ also stand for the longer waves that the mesh misses, so their shares, and those of the lowest frequencies, depend on the mesh.", "Tunnelling between branches is in the conductivity, and is left out of the shares of the heat and of the medians.", "The grains' walls are taken to scatter every phonon. The values by axis within one grain have the bulk crystal's tunnelling.", "The heat capacity and the diffusivity too are the vibrations' alone.", "Wavevectors q are in the reciprocal axes of the conventional cell.", "The values leave out spin–orbit coupling.", "The remaining notes are on the crystal's structure and ground state.", "A real form can lie above another if it is made at high pressure or temperature. DFT can also misrank two forms, as r²SCAN puts rutile above anatase, and hcp Co above bcc.", "Without a U, the gap in r²SCAN+rVV10 of a compound with moments on an open d shell can be several times too narrow.", "With spin–orbit coupling a gap in r²SCAN+rVV10 is usually too narrow, so it needn't be nearer the real one than the gap without.", "r²SCAN+rVV10 can choose the wrong magnetic order, or give one to a crystal that really has none."], "caution": "Some of these results are doubtful; see the notes after them.", "structure": {"cell": {"a": 4.108, "c": 6.576}, "sites": [["Mn", "2a", 0, 0, 0], ["Te", "2c", "1/3", "2/3", 0.25]], "relaxed_in": "r²SCAN+rVV10", "starting_structure": "a measured one from the Crystallography Open Database"}, "values": {"conductivity_W_per_m_K": 2.2, "conductivity_by_axis_W_per_m_K": {"a": 1.8, "b": 1.8, "c": 2.9}, "isotopically_pure_conductivity_W_per_m_K": 2.2, "conductivity_in_100_nm_grains_W_per_m_K": 1.8, "conductivity_by_axis_within_one_100_nm_grain_W_per_m_K": {"a": 1.5, "b": 1.5, "c": 2.3}, "frequency_below_which_heat_is_carried_in_100_nm_grains_cm-1": {"50%": 71, "90%": 127}, "percent_of_heat_by_the_lowest_three_branches_in_100_nm_grains": 57, "lattice_thermal_diffusivity_mm2_per_s": 1.3, "isochoric_heat_capacity_MJ_per_m3_K": 1.68, "heat_carriers": {"median_free_path_nm": 6.7, "median_speed_km_per_s": 1.9, "median_lifetime_ps": 3.2, "percent_of_heat_capacity_that_carries_half_the_heat": 3.9}, "frequency_below_which_heat_is_carried_cm-1": {"50%": 62, "90%": 122}, "percent_of_heat_by_frequency_cm-1": {"0 to 20": 17, "20 to 40": 14, "40 to 60": 17, "60 to 80": 16, "80 to 100": 14, "100 to 120": 10, "120 to 140": 7, "over 140": 4}, "percent_of_heat_by_branch": {"1": 17, "2": 17, "3": 30, "4": 7, "5": 10, "6": 6, "7 to 12": 13}, "modes_that_carry_the_most_heat": [{"branch": 3, "at": "q = (0, 0, 1/11)", "equivalent_wavevectors": 2, "frequency_cm-1": 18, "speed_km_per_s": 3.9, "lifetime_ps": 170, "percent_of_heat": 5.3}, {"branch": 2, "at": "q = (1/19, 0, 1/11)", "equivalent_wavevectors": 12, "frequency_cm-1": 14, "speed_km_per_s": 2.0, "lifetime_ps": 88, "percent_of_heat": 3.7}, {"branch": 3, "at": "q = (1/19, 0, 0)", "equivalent_wavevectors": 6, "frequency_cm-1": 19, "speed_km_per_s": 3.8, "lifetime_ps": 42, "percent_of_heat": 3.5}, {"branch": 3, "at": "q = (1/19, 0, 1/11)", "equivalent_wavevectors": 12, "frequency_cm-1": 26, "speed_km_per_s": 3.8, "lifetime_ps": 12, "percent_of_heat": 1.6}, {"branch": 1, "at": "q = (1/19, 0, 0)", "equivalent_wavevectors": 6, "frequency_cm-1": 10, "speed_km_per_s": 1.9, "lifetime_ps": 52, "percent_of_heat": 1.1}, {"branch": 3, "at": "q = (0, 0, 2/11)", "equivalent_wavevectors": 2, "frequency_cm-1": 36, "speed_km_per_s": 3.8, "lifetime_ps": 49, "percent_of_heat": 1.0}, {"branch": 3, "at": "q = (1/19, 1/19, 0)", "equivalent_wavevectors": 6, "frequency_cm-1": 32, "speed_km_per_s": 3.6, "lifetime_ps": 16, "percent_of_heat": 1.0}, {"branch": 3, "at": "q = (1/19, 0, 2/11)", "equivalent_wavevectors": 12, "frequency_cm-1": 40, "speed_km_per_s": 3.7, "lifetime_ps": 8.0, "percent_of_heat": 0.9}], "heat_capacity_weighted_anharmonic_linewidth_percent_of_frequency": 4.1, "cubic_forces_at_classical_thermal_displacements_percent_of_harmonic": 23, "four_phonon_percent_of_heat_carrying_phonons_scattering": 14, "tunnelling_percent_of_conductivity": 8}, "measured": ["Measured: thermal conductivity 0.013 W/(cm K) (298 K, stoichiometric)."], "ground_state": {"method": "r²SCAN+rVV10", "program": "dft", "energy_above_hull_meV_per_atom": 12, "magnetic_order": "antiferromagnetic"}, "notes_on_the_results": {"notes": ["The conductivity would be 18% higher without four-phonon scattering, and 2% higher in the relaxation-time approximation.", "Our own correction for the longest sound waves, which phono3py's mesh samples poorly, gives 7% of the conductivity.", "Tunnelling isn't calculated again for the mean values without four-phonon scattering, with one isotope of each element and in grains, but is held at 0.17 W/(m K).", "By the fitted force constants, the lowest optical mode at Γ is 97 cm⁻¹, moving the atoms mostly perpendicular to c, with 100% of its kinetic energy on Mn; and the lowest mode of the waves that double the cell, at A, is 52 cm⁻¹, moving the atoms mostly perpendicular to c, with 63% of its kinetic energy on Te and 37% on Mn.", "At 300 K its phonons are strongly damped. Heat then also shifts their frequencies, which is left out, and can change the value by a third or more.", "A separate calculation of its harmonic spectrum, by frozen waves, found no imaginary mode at its own wavevectors.", "The remaining notes are on the crystal's structure and ground state.", "The crystal lies 12 meV per atom above another structure of this formula, one from our own calculations in space group P4/nmm."]}, "run_times": {"this_property": ["Drawing of randomly displaced supercells: 1 s on 4 vCPUs (AMD EPYC).", "r²SCAN+rVV10 single point, 88 runs (spin-polarised): from 9 s (16 atoms, 18 k-points) to 2.0 min (32 atoms, 3×3×3 k-mesh) on 16 vCPUs, summing to 28 min.", "PBEsol+U single point, 3 runs (4 atoms, spin-polarised): from 5 s (144 k-points) to 9 s (486 k-points) on 4 vCPUs (AMD EPYC), summing to 22 s.", "PBEsol+U relaxation (4 atoms, 245 k-points, spin-polarised, 5 steps): 11 s on 4 vCPUs (AMD EPYC).", "PBEsol+U single point with band energies, 4 runs (4 atoms, 486 k-points, spin-polarised): from 10 s (bands at 6 k-points) to 18 s (bands at 174 k-points) on 4 vCPUs (AMD EPYC), summing to 52 s.", "PBEsol+U DFPT permittivity and Born charges with their ground state (4 atoms, 196 k-points, 600-point k-mesh for the field's response in a reduced basis, 1,568-point k-mesh for the sum of the electric susceptibility, spin-polarised): 4.6 min on 4 vCPUs (AMD EPYC).", "phono3py and FourPhonon, phonon Boltzmann transport with three-phonon scattering and randomly sampled four-phonon processes, after a fit of force constants to given forces (4 atoms, 3,971 three-phonon q-points): 4.3 min on 16 vCPUs (AMD EPYC).", "Together these used 9.1 vCPU-hours."]}}